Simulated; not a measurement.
{"formula": "Yb2LuBiO6", "space_group": "P2_1/c", "property": "relaxed structure and formation energy", "method": {"name": "r²SCAN", "program": "dft", "known_error": "On oxides and halides in our tests, it missed measured formation enthalpies by 0.07 eV per atom and volumes by 1% on average. Its competing phases and elements may have used any of our builds. Put on one zero, their energies agreed within 0.13 meV per atom in nine of ten, but about one magnetic run in fifty ended in another state."}, "notes": ["The values with spin–orbit coupling rest on a further run, with no atom moved and the spins started along c. All the others leave it out. In our tests on four compounds of Pb, formation energies lay 0.12 eV per atom below measured enthalpies on average without the coupling, and 0.03 below with it.", "The hull is built from a list of measured and predicted phases of these elements, in the same method. Most of those were relaxed by a learned potential and then loosely by DFT, which in a few left the potential's cell as it was.", "Without spin–orbit coupling, which lowers free atoms of Tl, Pb, Bi and Po, the cohesive energy is too high.", "A label such as O1 counts that element's sites, in the structure's order.", "The formation energy is relative to fcc Yb, hcp Lu (ferromagnetic in r²SCAN, unlike the real metal; the moments lower that metal by about 25 meV per Lu atom), rhombohedral Bi and O₂ molecules.", "Our list of phases has no other structure of this formula, so none was compared.", "r²SCAN binds trivalent Yb too weakly, by about 0.6 eV for each Yb atom beyond its usual error, and divalent YbCl₂ by 0.4, in our tests against measurement. It also puts Yb's filled 4f levels too high, which narrows the gap of a compound of divalent Yb or closes it.", "Beside the open 4f shell of trivalent Ce, Eu or Yb, the gap in r²SCAN usually opens at the 4f levels, and was 4 to 8 times too narrow in our tests on five oxides.", "r²SCAN can choose the wrong magnetic order, or give one to a crystal that really has none."], "caution": "Some of these results are doubtful; see the notes after them.", "structure": {"cell": {"a": 5.681, "b": 5.967, "c": 10.039, "beta": 123.68}, "sites": [["Yb", "4e", 0.2832, 0.0464, 0.7793], ["Lu", "2a", 0, 0, 0], ["Bi", "2d", 0.5, 0, 0.5], ["O", "4e", 0.0839, 0.1065, 0.2357], ["O", "4e", 0.296, 0.703, 0.1145], ["O", "4e", 0.3718, 0.1576, 0.0369]], "relaxed_in": "r²SCAN", "before_relaxation": {"source": "a guess, made by putting other elements into another crystal's structure, and relaxing or resizing it with learned potentials", "space_group": "P2_1/c", "cell": {"a": 5.607, "b": 5.924, "c": 9.986, "beta": 123.8}, "sites": [["Yb", "4e", 0.2812, 0.0481, 0.7771], ["Lu", "2a", 0, 0, 0], ["Bi", "2d", 0.5, 0, 0.5], ["O", "4e", 0.0853, 0.1028, 0.2348], ["O", "4e", 0.2868, 0.7009, 0.1115], ["O", "4e", 0.3718, 0.1576, 0.039]]}}, "values": {"formation_energy_eV_per_atom": -2.866, "energy_above_hull_meV_per_atom": 155, "cohesive_energy_eV_per_atom": 5.64, "band_gap_eV": 0.18, "gap_is_direct": true, "least_direct_gap_eV": 0.18, "density_g_per_cm3": 9.69, "volume_Å3_per_atom": 14.16, "magnetic_order": "antiferromagnetic", "kind_of_order_is_decided_in_this_method": false, "net_moment_μB_per_formula_unit": 0.0, "formation_energy_with_spin_orbit_eV_per_atom": -2.838, "band_gap_with_spin_orbit_eV": 0.18, "dimensions_of_bonding": 3, "is_polar": false, "nearest_neighbours_Å": {"Lu–O": 2.15, "Yb–O": 2.17, "Bi–O": 2.27}, "neighbours": {"Yb": "6 O at 2.17 to 2.50 Å [1 more O at 3.26 Å]", "Lu": "6 O (2 at 2.15, 2 at 2.23 and 2 at 2.27 Å) [LuO₆ octahedron, angles 83 to 97°]", "Bi": "6 O (2 at 2.27, 2 at 2.37 and 2 at 2.47 Å) [BiO₆ octahedron, angles 75 to 105°]", "O1": "2 Yb at 2.20 and 2.28 Å, 1 Lu at 2.23 Å and 1 Bi at 2.47 Å", "O2": "2 Yb at 2.26 and 2.50 Å, 1 Lu at 2.27 Å and 1 Bi at 2.37 Å", "O3": "1 Lu at 2.15 Å, 2 Yb at 2.17 and 2.44 Å and 1 Bi at 2.27 Å"}, "shortest_distances_of_other_pairs_Å": {"Yb–Bi": 3.28, "Yb–Lu": 3.4, "Yb–Yb": 3.73}, "lowest_mixture_of_other_formulas": [{"formula": "Yb2O3", "space_group": "Ia-3", "share_of_atoms": 0.5, "formation_energy_eV_per_atom": -3.469, "structure_is_from": "the Materials Project"}, {"formula": "Bi2O3", "space_group": "P2_1/c", "share_of_atoms": 0.25, "formation_energy_eV_per_atom": -1.284, "structure_is_from": "the Materials Project"}, {"formula": "Lu2O3", "space_group": "Ia-3", "share_of_atoms": 0.25, "formation_energy_eV_per_atom": -3.86, "structure_is_from": "the Materials Project"}], "energy_above_that_mixture_meV_per_atom": 155}, "notes_on_the_results": {"notes": ["DFT reaches this structure both by itself and after a learned potential has taken the relaxation's first steps. No distortion of lower symmetry was looked for, except any that an order of spins or orbitals brings, so the crystal may be unstable against one.", "Through its 6 O, Yb shares a face with 1 Bi, edges with 1 Yb and 2 Lu, and corners with 4 Yb (Yb–O–Yb 120 to 138°), 2 Lu and 3 Bi. Through its 6 O, Lu shares edges with 4 Yb, and corners with 4 Yb and 6 Bi. Through its 6 O, Bi shares faces with 2 Yb, and corners with 6 Yb and 6 Lu.", "The relaxed crystal is itself among the listed phases, one built by analogy with a form of Sr₂LuBiO₆.", "The magnetic order is undecided, since the lowest states are too close to rank with confidence.", "The band gap is direct, at the zone-boundary point k = (0.5, 0, 0). The conduction bands are as low at the zone-boundary point k = (0.5, 0, −0.5), to within 0.01 eV. Here k is in the reciprocal axes of the conventional cell.", "Spin–orbit coupling changes the gap by at most a third, and on average narrows the direct gaps by under a third of the least one, so the bands are taken not to be inverted by it."]}, "run_times": {"relaxation_and_ground_state": ["The learned potential PET-MAD, first guess at the structure, which DFT may not use (20 atoms): 12 s on 4 vCPUs (AMD EPYC).", "r²SCAN single point, 3 runs (20 atoms): from 34 s (48 k-points, light settings) to 59 s (36 k-points, spin-polarised) on 4 vCPUs (Intel Xeon), summing to 2.3 min.", "r²SCAN single point, 20 runs (spin-polarised): from 8 s (20 atoms, 48 k-points, light settings) to 2.2 min (20 atoms, 140 k-points) on 16 vCPUs, summing to 12 min.", "r²SCAN relaxation, 2 runs (20 atoms, spin-polarised): 17 s (36 k-points, 5 steps) and 2.6 min (150 k-points, 10 steps) on 16 vCPUs (Intel Xeon).", "r²SCAN single point with band energies, 3 runs (20 atoms, spin-polarised): from 49 s (48 k-points, bands at 13 k-points) to 88 s (140 k-points, bands at 21 k-points) on 16 vCPUs, summing to 3.3 min.", "r²SCAN+SOC single point with band energies, 2 runs (20 atoms, 48 k-points): 98 s (with a search for the band edges over many further k-points) and 1.9 min (bands at 13 k-points) on 16 vCPUs (Intel Xeon).", "Together these used 5.9 vCPU-hours."]}}